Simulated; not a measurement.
{"formula": "Sr5Ca3Te8", "space_group": "R-3m", "property": "phonon spectrum", "method": {"name": "harmonic phonons by finite displacements in r²SCAN+rVV10", "program": "The DFT code for the forces and phonopy 4.13 for the interpolation, with our own scripts for the force constants and sums", "known_error": "In our tests of r²SCAN on insulators without moments, the highest optical frequency at Γ, without any longitudinal shift, was typically 1.3% from the measured one (91 crystals) and the entropy at 298 K 1.2% (62), with nine in ten within about 6 and 4%, but one soft polar mode was 30% too low."}, "notes": ["The force constants are from frozen waves at 4 distinct wavevectors, on a superlattice that is at least 18 Å across.", "The LO–TO splitting is from Born charges and ε∞ found by perturbation theory with r²SCAN.", "The optical frequencies at Γ are without the shift of the longitudinal modes.", "The sums over the modes are given whether or not the crystal survives to each temperature, and leave out anharmonicity and thermal expansion.", "An instability between the calculated wavevectors could be missed, as could a weak one to a uniform strain.", "The Debye temperature is that of a Debye spectrum with the same mean frequency, and can lie far from the usual one, which rests on the sound waves.", "The dispersion's lines are in the reciprocal axes of the conventional cell, and run from Γ up to the wave that doubles the primitive cell. A point with * is interpolated, which is least sure for the lowest branches, and can make a real mode imaginary. At ζ = 0 the longitudinal modes have their shift for that direction.", "Wavevectors q are in the reciprocal axes of the conventional cell.", "The values leave out spin–orbit coupling.", "The remaining notes are on the crystal's structure and ground state.", "The gap in r²SCAN+rVV10 is typically 20 to 30% too narrow, by our tests.", "With spin–orbit coupling a gap in r²SCAN+rVV10 is usually too narrow, so it needn't be nearer the real one than the gap without."], "structure": {"cell": {"a": 9.26, "c": 22.692}, "sites": [["Sr", "3a", 0, 0, 0], ["Sr", "3b", 0, 0, 0.5], ["Sr", "9d", 0.5, 0, 0.5], ["Ca", "9e", 0.5, 0, 0], ["Te", "6c", 0, 0, 0.2542], ["Te", "18h", 0.1638, 0.8362, 0.5862]], "relaxed_in": "r²SCAN+rVV10", "starting_structure": "a calculated one from the Alexandria database"}, "values": {"has_imaginary_modes": false, "highest_frequency_cm-1": 206, "optical_frequencies_at_gamma_cm-1": [51, 51, 52, 53, 53, 53, 77, 77, 78, 84, 84, 84, 86, 86, 86, 99, 99, 106, 106, 107, 107, 107, 108, 109, 109, 110, 110, 110, 118, 129, 133, 133, 135, 142, 142, 143, 147, 147, 147, 150, 150, 185, 185, 185, 193], "highest_longitudinal_frequency_at_gamma_cm-1": 206, "frequencies_at_zone_boundary_cm-1": {"q = (0, 1/2, 1)": [39, 39, 41, 41, 55, 60, 60, 60, 67, 67, 69, 71, 84, 85, 85, 94, 94, 95, 98, 102, 103, 103, 105, 107, 107, 107, 110, 111, 120, 120, 127, 128, 132, 132, 132, 133, 142, 143, 144, 147, 149, 155, 161, 165, 165, 166, 174, 175], "q = (0, 0, 3/2)": [52, 52, 57, 57, 62, 66, 66, 71, 71, 73, 73, 77, 77, 77, 79, 84, 84, 86, 86, 86, 86, 92, 93, 93, 114, 114, 115, 120, 120, 125, 125, 128, 133, 133, 137, 139, 141, 141, 145, 146, 146, 147, 147, 167, 173, 173, 176, 205], "q = (1/2, 0, 1/2)": [53, 54, 55, 55, 63, 67, 68, 69, 69, 72, 73, 74, 78, 80, 80, 82, 84, 84, 87, 88, 89, 89, 90, 92, 114, 117, 118, 119, 119, 124, 124, 126, 130, 133, 134, 134, 136, 139, 146, 146, 147, 161, 162, 163, 166, 171, 185, 197]}, "dispersion_cm-1": {"(ζ, 0, 0)": {"ζ = 0": [0, 0, 0, 52, 52, 52, 53, 53, 53, 77, 77, 78, 84, 85, 85, 86, 86, 86, 99, 99, 106, 107, 107, 107, 108, 109, 109, 109, 110, 110, 111, 118, 129, 133, 135, 135, 142, 143, 143, 147, 147, 150, 150, 180, 185, 185, 193, 197], "ζ = 3/4*": [34, 50, 55, 56, 60, 62, 64, 69, 70, 71, 71, 73, 74, 79, 79, 82, 82, 86, 91, 92, 96, 97, 97, 106, 114, 114, 114, 115, 117, 121, 122, 127, 132, 133, 137, 137, 140, 142, 144, 145, 147, 151, 152, 166, 170, 174, 181, 195], "ζ = 3/2": [39, 39, 41, 41, 55, 60, 60, 60, 67, 67, 69, 71, 84, 85, 85, 94, 94, 95, 98, 102, 103, 103, 105, 107, 107, 107, 110, 111, 120, 120, 127, 128, 132, 132, 132, 133, 142, 143, 144, 147, 149, 155, 161, 165, 165, 166, 174, 175]}, "(ζ, ζ, 0)": {"ζ = 0": [0, 0, 0, 52, 52, 52, 53, 53, 53, 77, 77, 78, 84, 85, 85, 86, 86, 86, 99, 99, 106, 107, 107, 107, 108, 109, 109, 109, 110, 110, 111, 118, 129, 133, 135, 135, 142, 143, 143, 147, 147, 150, 150, 180, 185, 185, 193, 197], "ζ = 1/3*": [43, 51, 51, 56, 58, 58, 59, 65, 70, 72, 74, 74, 76, 80, 81, 83, 83, 94, 95, 95, 96, 97, 99, 105, 114, 115, 116, 118, 120, 122, 123, 126, 126, 128, 132, 137, 139, 141, 143, 147, 154, 157, 158, 165, 166, 173, 174, 184], "ζ = 1/2": [39, 39, 41, 41, 55, 60, 60, 60, 67, 67, 69, 71, 84, 85, 85, 94, 94, 95, 98, 102, 103, 103, 105, 107, 107, 107, 110, 111, 120, 120, 127, 128, 132, 132, 132, 133, 142, 143, 144, 147, 149, 155, 161, 165, 165, 166, 174, 175]}, "(0, 0, ζ)": {"ζ = 0": [0, 0, 0, 51, 51, 52, 53, 53, 53, 77, 77, 78, 84, 85, 85, 86, 86, 86, 99, 99, 106, 106, 107, 107, 108, 108, 109, 109, 110, 110, 110, 118, 133, 133, 134, 142, 142, 142, 147, 147, 147, 150, 150, 164, 185, 185, 189, 206], "ζ = 3/4*": [29, 29, 40, 56, 57, 57, 62, 62, 62, 75, 75, 79, 79, 79, 81, 83, 83, 89, 92, 92, 98, 99, 99, 101, 111, 111, 112, 116, 116, 119, 119, 124, 134, 134, 135, 141, 141, 141, 146, 146, 146, 149, 149, 166, 179, 179, 183, 205], "ζ = 3/2": [52, 52, 57, 57, 62, 66, 66, 71, 71, 73, 73, 77, 77, 77, 79, 84, 84, 86, 86, 86, 86, 92, 93, 93, 114, 114, 115, 120, 120, 125, 125, 128, 133, 133, 137, 139, 141, 141, 145, 146, 146, 147, 147, 167, 173, 173, 176, 205]}}, "density_of_states": {"bin_width_cm-1": 20, "percent_of_modes": [0, 2, 9, 17, 17, 15, 15, 13, 8, 3, 0]}, "mean_frequency_cm-1": 108, "mean_frequency_by_element_cm-1": {"Sr": 110, "Ca": 150, "Te": 91}, "debye_temperature_of_the_mean_frequency_K": 207, "widest_gap_cm-1": 0, "zero_point_energy_meV_per_atom": 20.1, "vibrational_free_energy_meV_per_atom": {"50 K": 19, "100 K": 12, "200 K": -15, "298 K": -55, "600 K": -221, "1000 K": -500}, "vibrational_entropy_J_per_K_mol_atoms": {"50 K": 6.9, "100 K": 18.4, "200 K": 33.8, "298 K": 43.4, "600 K": 60.6, "1000 K": 73.3}, "isochoric_heat_capacity_J_per_K_mol_atoms": {"50 K": 12.4, "100 K": 20.2, "200 K": 23.6, "298 K": 24.3, "600 K": 24.8, "1000 K": 24.9}, "isochoric_specific_heat_at_298_K_J_per_g_K": 0.246, "mean_on_site_force_constant_N_per_m": {"Sr": 68, "Ca": 56, "Te": 69}, "rms_displacement_along_one_axis_at_298_K_Å": {"Sr": 0.107, "Ca": 0.113, "Te": 0.103}, "rms_displacement_along_one_axis_at_0_K_Å": {"Sr": 0.045, "Ca": 0.056, "Te": 0.041}, "rms_displacement_by_axis_at_298_K_Å": {"Sr": {"c": 0.108, "perpendicular to c": 0.107}, "Ca": {"c": 0.112, "perpendicular to c": 0.113}, "Te": {"c": 0.103, "perpendicular to c": 0.103}}}, "ground_state": {"method": "r²SCAN+rVV10", "program": "dft", "energy_above_hull_meV_per_atom": 9, "magnetic_order": "none"}, "notes_on_the_results": {"notes": ["The zone's boundary is listed only where a wave doubles the cell. The softest mode there has 62% of its kinetic energy on Te and 34% on Sr.", "The spectrum has no gap wider than 6 cm⁻¹."]}, "run_times": {"this_property": ["r²SCAN+rVV10 single point (16 atoms, 4×4×4 k-mesh): 32 s on 4 vCPUs (AMD EPYC).", "r²SCAN+rVV10 single point, 53 runs: from 20 s (16 atoms, 4×4×4 k-mesh) to 62 s (32 atoms, 32 k-points) on 16 vCPUs (AMD EPYC), summing to 35 min.", "r²SCAN DFPT permittivity and Born charges with their ground state (16 atoms, 3×3×3 k-mesh, further k-points of its own for the field's response): 48 s on 16 vCPUs (AMD EPYC).", "phonopy, phonon spectrum and thermal properties from given force constants (16 atoms): 3 s on 4 vCPUs (AMD EPYC).", "phonopy, phonon density of states from given force constants (16 atoms): 2 s on 4 vCPUs (AMD EPYC).", "phonopy, phonon dispersion from given force constants (16 atoms): 2 s on 4 vCPUs (AMD EPYC).", "Together these used 9.5 vCPU-hours."]}}